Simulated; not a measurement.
{"film": "amorphous In–Ga–Zn oxide (In:Ga:Zn = 1:3:6)", "defect": "one added H", "method": "Plane-wave PAW DFT in VASP 6.6.1, with the potentials In_d, Ga_d_GW, Zn, O and H, at 450 eV, in a periodic amorphous cell of about 72 metal atoms, made self-consistent at the one k-point (¼, ¼, ¼). Each run begins with a rough one in PBEsol, which in a charged cell gives a BRMIX warning, as it starts from neutral atoms. Every run is a single point at a structure that r²SCAN relaxed in our DFT code, in a cell that a learned potential had quenched. A defect's structure is a minimum from a search about one site. It needn't be the lowest there, nor its charge the stable one. The cell has one defect for about 100 O, and a uniform background cancels any charge. Its O are matched to the perfect film's by the least movement, which also names any vacant site, and a distance from the defect is from the nearest of that site and its H. r²SCAN and LAK are meta-GGAs, and HSE06 is a screened hybrid. A shift is a core electron's binding energy, as XPS sees it, less its element's mean in the perfect cell. An initial-state shift has no hole, and is that of the depth of r²SCAN's 1s level, for the metals too. A shift with the hole comes from the cost in total energy of taking an electron from one atom's O 1s, In 3d, Ga 2p or Zn 2p shell and out of the cell, while the valence electrons relax, without spin, and the atoms and the other core electrons are held. That cost less the 1s level's depth is set against its mean over eight O, or two atoms of that metal, drawn at random from the perfect cell, and the difference is added to the initial-state shift. A defect's cell is aligned with the perfect one on the levels of the half of the atoms that lie furthest from the defect. The atoms described are any hydroxyl's O, the nearest metal to any H on metal and, where electrons are trapped, the nearby metal or pair of metals whose spheres gain most s electrons in r²SCAN. Beside an H, those must also match the metals that hold the electrons in our DFT code. If that leaves no O or no metal, the most changed one is added, which is that within 4 Å whose 1s level the defect moves most, up or down. In, Ga and Zn count as bonded to O within 2.65, 2.35 and 2.5 Å, and to H within 2.45, 2.2 and 2.25, and H to O within 1.3.", "film's_making": "The film is modelled by 8 cubic, periodic and stoichiometric cells of 154 atoms, with no surface and no hydrogen of their own. A learned potential cooled each from a melt, at 10 K/ps from 1,900 to 700 K, at no pressure. r²SCAN relaxed the cells to zero pressure, though a cube keeps a shear stress of about 1 GPa, and aged them: it put a vacancy (neutral, and +2) or a proton at each O, or a hydride beside each metal atom, relaxed, undid that and relaxed again, and kept any form that was over 0.04 eV lower with no O–O or metal–metal bond. A wider search can still find lower ones. A sputtered or ALD film isn't made so, and its structure may differ.", "known_errors": "An initial-state shift can have the wrong sign beside a defect: in our first 450 or so defects, r²SCAN's hole added 0.4 to 1.0 eV at a hydroxyl, and took 0.3 to 1.0 eV from a metal with trapped electrons, 0.2 ± 0.1 from a hydride's metal and 0.1 ± 0.2 from an O beside a vacancy. Beside a charged defect that was alone, with no free carriers, the shifts would be roughly 0.2 eV higher for each positive charge and lower for each negative one, which can be 100% of them, and that isn't added. The few drawn atoms leave the zero of the shifts with a hole unsure by about 0.04 eV, or 8% of a shift of 0.5 eV. In five defects' cells, a cutoff of 600 eV or four k-points moved r²SCAN's shifts by at most 0.01 eV, or 2% of their mean size. Between gases, such shifts were within about 5% of those of PySCF with all electrons, though each metal had only two or three gases. No larger cell was tried, and no second code has repeated a film.", "lab_check": "Against hydroxyls' measured O 1s shifts in eight crystalline hydroxides and oxyhydroxides, r²SCAN's were 14% (0.16 eV) off on average, mostly too small, which passes our bar of 25%. LAK's and HSE06's were 12% off. In amorphous InGaZnO₄, ZnGa₂O₄ and ZnAl₂O₄, seven separations of O 1s from a metal's line, less the same in that metal's own oxide, were 92% (0.23 eV) off in r²SCAN, which misses that bar, though the sources themselves scatter by 0.1 to 0.3 eV. The shifts of metal–metal bonds in GaSe and InSe had the right sign and were 33% too small, but are too few for a test. No shift at a vacancy or a hydride was checked.", "series": "XPS shifts: added H atoms in amorphous In–Ga–Zn oxide (In:Ga:Zn = 1:3:6)", "cell": {"name": "cell 7, site 91", "atoms_with_no_defect": "In7 Ga21 Zn42 O84", "side_Å": 12.59, "film's_density_g/cm³": 5.44}, "charge": "−1", "hydrogen_is": "H on metal", "atoms_within_4_Å_of_the_defect_or_described_below,_by_their_numbers_in_this_cell,_xyz_in_Å": "H 154: 0.00 0.00 0.00; Zn 45: 0.76 -1.47 -0.26; Zn 48: 0.12 0.79 -1.53; O 123: 0.53 -1.46 -2.16; O 91: -0.49 2.59 -0.61; O 131: 0.08 -0.61 2.88; O 117: 2.76 -0.98 -0.45; O 149: 2.02 1.80 1.25; Zn 69: 2.85 1.07 -0.31; Zn 35: -1.35 -1.52 -2.31; O 99: 0.43 -2.95 0.92; O 146: 1.90 1.57 -1.92; O 112: -1.13 0.48 -3.01; Zn 67: 0.65 3.07 0.89; In 6: 1.87 0.52 2.82; O 109: -2.85 -1.54 -1.13; Ga 17: 0.82 -2.29 2.60; Zn 41: -2.44 2.77 -0.43; O 110: -3.02 1.92 1.25; O 113: 2.60 -1.55 2.52", "about_this_form": ["This form came from a search for H on metal, which usually isn't the lowest at this charge: in r²SCAN a hydroxyl beside a metal–metal bond is often lower."], "atoms": [{"line": "O 1s of atom 123", "is": "the most changed O within 4 Å", "neighbours_(and_how_many_O_each_metal_has)": "Zn at 1.88 Å (4 O), Zn at 1.89 Å (4 O), Zn at 1.92 Å (3 O), Zn at 2.37 Å (4 O)", "from_the_defect_Å": 2.66, "in_the_perfect_film": "Zn at 1.89 Å (4 O), Zn at 1.90 Å (4 O), Zn at 2.05 Å (4 O), Zn at 2.05 Å (4 O)", "moved_from_there_Å": 0.38, "initial-state_shift_in_r²SCAN_eV": -0.84, "of_which_the_change_from_the_perfect_film_eV": -0.62, "shift_with_the_hole_eV": {"r²SCAN": -0.94, "LAK": -0.99, "HSE06": -0.99}}, {"line": "Zn 2p of atom 45", "is": "the nearest metal to an H on metal", "neighbours": "O at 1.92, 1.92 and 2.07 Å; H at 1.68 Å; nearest metal Zn at 2.67 Å", "from_the_defect_Å": 1.68, "in_the_perfect_film": "O at 1.87, 1.90, 2.06 and 2.14 Å; nearest metal Zn at 2.80 Å", "moved_from_there_Å": 0.95, "initial-state_shift_in_r²SCAN_eV": 0.21, "of_which_the_change_from_the_perfect_film_eV": -0.05, "shift_with_the_hole_eV": {"r²SCAN": -0.1, "LAK": -0.15, "HSE06": -0.15}}], "other_atoms_within_4_Å": {"columns": "the atom (and its neighbours), its distance from the defect in Å, its initial-state shift in r²SCAN, and the change in that from the perfect film, in eV", "rows": ["Zn 48 (4 O and 1 H, was 4 O) 1.72 0.02 -0.04", "O 91 (Zn4) 2.70 -0.10 -0.25", "O 131 (InGaZn) 2.94 -0.38 -0.02", "O 117 (GaZn3) 2.96 0.39 0.08", "O 149 (InZn2) 2.98 -0.55 0.11", "Zn 69 (4 O) 3.05 -0.26 0.17", "Zn 35 (4 O) 3.08 0.01 -0.08", "O 99 (GaZn2) 3.12 -0.01 -0.18", "O 146 (GaZn2) 3.12 -0.20 -0.10", "O 112 (GaZn3) 3.25 -0.57 -0.07", "Zn 67 (4 O) 3.26 -0.32 -0.04", "In 6 (5 O) 3.42 -0.12 0.10", "O 109 (GaZn2) 3.43 0.16 0.00", "Ga 17 (4 O) 3.56 -0.21 -0.04", "Zn 41 (4 O) 3.71 -0.27 -0.06", "O 110 (InGaZn) 3.79 0.06 0.01", "O 113 (InGaZn2) 3.94 0.12 0.01"]}, "initial-state_shifts_in_r²SCAN_of_the_cell's_84_O": {"mean_change_from_the_perfect_film_of_the_11_within_4_Å_eV": -0.09, "greatest_eV": {"here": 0.73, "at_the_same_sites_in_the_perfect_film": 0.74}, "number_over_+0.8_eV": {"here": 0, "at_the_same_sites_in_the_perfect_film": 0}}, "rough_addition_to_the_shifts_beside_the_defect_if_it_were_alone,_with_no_background_or_free_carriers,_as_a_point_charge_in_the_film's_calculated_static_permittivity_eV": -0.23, "mean_seconds_for_one_hole_on_16_vCPUs,_with_the_last_two_starting_from_r²SCAN's_orbitals": {"the start in PBEsol": 303, "r²SCAN": 382, "LAK": 432, "HSE06": 2764}, "run_times": ["r²SCAN ground state, with core levels and field gradients, in VASP, 2 runs (154 to 155 atoms): 489 to 504 s each on 16 vCPUs (AMD EPYC).", "single points with a core hole in r²SCAN, then LAK, then HSE06, in VASP, 2 runs (155 atoms): 3,533 to 4,233 s each on 16 vCPUs (AMD EPYC).", "LAK ground state, with core levels and field gradients, in VASP (155 atoms): 538 s on 16 vCPUs (Intel Xeon).", "HSE06 ground state, with core levels and field gradients, in VASP (155 atoms): 3,184 s on 16 vCPUs (AMD EPYC)."]}